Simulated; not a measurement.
{"formula": "Ba2SrCu", "space_group": "Cmcm", "property": "magnetic moments under pressure", "method": {"name": "r²SCAN+rVV10, from cells of slightly less and more volume with the shape and atoms relaxed, at 0 K", "program": "dft", "known_error": "In our tests of r²SCAN on three strongly magnetic metals, the net moment's fall with pressure was within 12% of the measured one in two of them, but three times too small in YFe₂, and in 29 crystals whose d ln m/d ln V was 1 or more, another meta-GGA found no magnetic order in half, and typically differed by a factor of two in the rest."}, "notes": ["Its molecules, chains or layers are only weakly bound to one another, so the modulus, and any slope per GPa, is rough.", "The remaining notes are on the crystal's structure and ground state.", "r²SCAN+rVV10 can give a metal moments that are too large, or that the real one lacks, and can choose the wrong order."], "caution": "Some of these results are doubtful; see the notes after them.", "values": {"log_moment_slope_with_log_volume": -0.78, "hydrostatic_bulk_modulus_GPa": 12.9}, "structure": {"cell": {"a": 4.34, "b": 14.344, "c": 11.364}, "sites": [["Ba", "8f", 0, 0.1394, 0.0755], ["Sr", "4c", 0, 0.4056, 0.25], ["Cu", "4c", 0, 0.7481, 0.25]], "relaxed_in": "r²SCAN+rVV10", "starting_structure": "a calculated one from the Alexandria database"}, "ground_state": {"method": "r²SCAN+rVV10", "program": "dft", "energy_above_hull_meV_per_atom": 85, "magnetic_order": "ferromagnetic", "kind_of_order_is_decided_in_this_method": false}, "notes_on_the_results": {"notes": ["With 2% less and more volume (steps of 0.02 in ln V), and the shape and atoms relaxed, in the same magnetic order, the pressure changes by +0.27 and −0.25 GPa, which is a bulk modulus of 12.9 GPa. Each 1% of volume changes a by 0.18%, b by 0.35% and c by 0.47%.", "The integral of the spin density's size, which is 0.37 μB per atom, changes by +1.47% when squeezed and by −1.65% when stretched, so d ln m/d ln V is −0.78. The net moment changes by +0.001 and 0.000 μB per formula unit.", "Its elastic constants didn't settle whether the structure is mechanically stable, and these results are for it with its symmetry kept.", "The remaining notes are on the crystal's structure and ground state.", "The magnetic order is undecided, since no order with opposed spins was tried."]}, "run_times": {"this_property": ["r²SCAN+rVV10 relaxation in a fixed cell, 6 runs (8 atoms, 288 k-points, spin-polarised): from 32 s to 70 s (both of those: 1 step) on 16 vCPUs, summing to 5.4 min."]}}